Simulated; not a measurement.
{"material": "amorphous Nb₅₄Ta₃₇Hf₉ oxide", "nominal_atomic_percent": {"Hf": 2.6, "Nb": 15.63, "O": 71.06, "Ta": 10.71}, "how_its_cells_were_made": "The learned potential PET-MAD-S 1.6 cooled 6 melts of about 99 atoms (starting temperature 4100 to 4400 K) at 90 to 97 K/ps, with its pressure corrected to DFT's, to 45% of their starting temperature, and then to 300 K in a few ps. VASP, in r²SCAN+rVV10 without spin, then relaxed each glass's atoms and volume at 0 K. Springs kept the hot anions from pairing. So fast a quench leaves more disorder than a real glass has, and the composition may really crystallise or unmix.", "cells": 6, "density": {"method": "The volume that VASP's r²SCAN+rVV10 gave after the learned potential's quench.", "known_error": "It was 4% from the measured density (root mean square) in 45 oxide glasses and dense films.", "g_per_cm3": 5.76}, "thermal_conductivity": {"method": "Calculated by the harmonic theory of Allen and Feldman, in r²SCAN+rVV10 without spin, by our plane-wave PAW DFT code. That relaxed each cell's atoms again at its volume, to 0.003 eV/Å, and found its force constants by perturbation theory, at 500 eV and Γ. They were interpolated to 4×4×4 wavevectors, with the long-ranged forces of the Born charges. A mode's diffusivity sums its couplings to the others by the heat flux, and we gave that sum's delta function a Gaussian's standard deviation of 1.1 to 1.2 meV, which is four spacings of the lower half of the modes. The modes have Bose–Einstein statistics, and the structure is frozen at every temperature. Anharmonicity, the long free paths of sound waves, any electrons' heat and a film's interfaces are left out.", "known_error": "It usually reads low, and it failed its check on films. For about 55 bulk oxide glasses at room temperature, it gave a median 0.8 of the measured value, and 0.65 to 1.1 for eight in ten. About a quarter of those were measured as diffusivities, which we multiplied by our own heat capacities. For 19 oxide and nitride films the median was 0.8 too, but that range was 0.5 to 1.6, and it predicted the changes between one laboratory's films no better than assuming none. In–Zn and In–Ga–Zn oxides read 0.45 to 0.75, and no oxide of Hf or Zr could be checked. Other temperatures are nearly unchecked, and the cold values can be much lower still, as Si₃N₄'s was at 100 K.", "numerical_tests": "In tests on three to fourteen oxide cells each, other k-points, a higher cutoff or HSE06 moved the value at 300 K by under 2%. Twice the atoms moved Al₂O₃'s by 2%, and SiO₂'s by −1 ± 8%. VASP's force constants, with our own sum, agreed within 3% in two cells.", "cautions": ["Some of these results are doubtful; see the notes after them."], "at_300_k_w_per_m_k": 0.698, "its_standard_error_over_the_cells": 0.01, "by_cell_at_300_k_w_per_m_k": {"1": 0.756, "2": 0.714, "3": 0.66, "4": 0.661, "5": 0.695, "6": 0.703}, "thermal_diffusivity_at_300_k_mm2_per_s": 0.328, "by_temperature_w_per_m_k": {"100 K": 0.362, "150 K": 0.49, "200 K": 0.581, "250 K": 0.649, "300 K": 0.698, "400 K": 0.763, "500 K": 0.801, "600 K": 0.825}, "notes_on_the_results": {"cautions": ["In cell 6, some interpolated modes away from Γ are imaginary, and are left out."]}}, "minimum_thermal_conductivity": {"method": "Cahill and Pohl's formula, for comparison, with the speeds of sound from Voigt's averages of VASP's r²SCAN+rVV10 elastic constants. For those a learned potential proposed how the ions follow a strain.", "known_error": "For about 75 oxides and nitrides, the value at 300 K was a median 1.0 times the measured one, and 0.7 to 1.6 for eight in ten. Such cells' Young's moduli average about a fifth under the measured ones, so the speeds are probably a tenth low.", "longitudinal_and_transverse_speeds_km_per_s": [4.18, 2.33], "at_300_k_w_per_m_k": 0.77, "at_high_temperature_w_per_m_k": 0.83}, "thermodynamics": {"method": "Our harmonic sums over the same r²SCAN+rVV10 modes of our DFT code, at constant volume.", "known_error": "They weren't checked against measurements. They leave out anharmonicity, expansion, the glass transition and the configurational entropy.", "heat_capacity_j_per_g_k": {"100 K": 0.156, "150 K": 0.233, "200 K": 0.292, "250 K": 0.336, "300 K": 0.37, "400 K": 0.414, "500 K": 0.44, "600 K": 0.456}, "vibrational_entropy_at_300_k_j_per_k_and_mole_of_atoms": 19.9, "zero_point_energy_mev_per_atom": 71.4}, "vibrations": {"method": "Our sums over the same harmonic r²SCAN+rVV10 modes and Allen–Feldman diffusivities of our DFT code, with the cells pooled. A participation ratio is 1 where all atoms share a mode's energy equally.", "known_error": "They weren't checked against measurements. In four cells of various glasses, VASP's wavenumbers agreed within about 5 cm⁻¹ (root mean square). So small a cell describes the lowest band poorly, and overstates a localised mode's participation ratio.", "columns": ["per cent of the modes", "their mean diffusivity in mm²/s", "per cent of the conductivity at 300 K", "their mean participation ratio at Γ", "per cent of the infrared intensity at Γ, by the Born charges of every cell"], "by_wavenumber_per_cm": {"0 to 100": [10.0, 0.559, 23.0, 0.26, 0.8], "100 to 200": [17.4, 0.361, 24.8, 0.38, 5.9], "200 to 300": [17.0, 0.314, 19.5, 0.41, 13.0], "300 to 400": [14.3, 0.277, 13.0, 0.38, 13.6], "400 to 500": [12.5, 0.207, 7.4, 0.28, 12.2], "500 to 600": [8.1, 0.215, 4.1, 0.2, 18.9], "600 to 700": [9.0, 0.243, 4.3, 0.22, 23.2], "700 to 800": [3.2, 0.246, 1.2, 0.19, 6.9], "800 to 900": [4.8, 0.363, 2.1, 0.22, 3.8], "900 to 1000": [3.5, 0.187, 0.6, 0.13, 1.6], "1000 to 1100": [0.3, 0.026, 0.0, 0.06, 0.1]}}, "dielectric_response": {"method": "Perturbation theory in r²SCAN+rVV10 by our DFT code, on a shifted 2×2×2 mesh, with the ions' part from the harmonic modes at Γ. One soft mode can dominate that part in a cell, so these are medians over every cell.", "known_error": "These weren't themselves checked against measurements. In 356 oxide cells both constants were a median 2% above those of a method in VASP, whose static constant erred by about 25% against measured oxides. That one was 1.6 to 1.8 times too high for five of nine films with much La or Zr, and only 0.4 to 0.6 of the four highest measured constants, those of Nb₂O₅, SrTa₂O₆, LaLuO₃ and a bismuth borate.", "electronic_dielectric_constant": 4.38, "static_dielectric_constant": 23.7, "mean_born_charges_e": {"Hf": 5.52, "Nb": 6.1, "O": -2.52, "Ta": 6.42}}, "run_times": ["r²SCAN+rVV10 relaxation, perturbation theory with a field and Allen–Feldman sums in our DFT code, 6 runs (97 to 100 atoms): 587 to 829 s each on 16 vCPUs (AMD EPYC)."]}